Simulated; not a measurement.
{"formula": "K8Au2O3", "space_group": "C2/m", "property": "Mössbauer parameters", "of": {"nucleus": "197Au"}, "method": {"name": "r²SCAN+rVV10", "program": "dft", "known_error": "Those of linear gold(I) were 11 to 38% too small, and those of square-planar gold(III) up to 1.9 mm/s off, most of all where the measured one is near zero."}, "notes": ["Spin–orbit coupling is left out, which can move the gradients at and beside Au. In our tests it moved some heavy elements' by next to nothing, and Bi's in Bi₂Se₃ by over half.", "Where the asymmetry is near 1, the signs and Vzz's axis say little.", "The line was fitted to shifts from −1.47 to +2.45 mm/s, so one outside that range may be further off.", "The remaining notes are on the crystal's structure and ground state.", "In our tests on compounds of Rh, Ir, Pd, Pt or Au with oxygen or a halogen, the gap in r²SCAN+rVV10 was typically 30 to 50% narrower than HSE06's, which may itself be too wide."], "values": {"sites": {"Au": {"isomer_shift_mm_per_s": null, "quadrupole_splitting_mm_per_s": 0.25, "Vzz_1e21_V_per_m2": 2.11, "asymmetry": 0.89, "Vzz_axis": "at 59° to its shortest bond (to K)"}}}, "structure": {"cell": {"a": 15.382, "b": 8.084, "c": 6.9, "beta": 109.56}, "sites": [["K", "4i", 0.0879, 0, 0.3986], ["K", "4i", 0.3923, 0, 0.5059], ["K", "8j", 0.0929, 0.2161, 0.8832], ["Au", "4i", 0.2732, 0, 0.8322], ["O", "2a", 0, 0, 0], ["O", "4h", 0, 0.2579, 0.5]], "relaxed_in": "r²SCAN+rVV10", "starting_structure": "a calculated one from the Alexandria database"}, "ground_state": {"method": "r²SCAN+rVV10", "program": "dft", "energy_above_hull_meV_per_atom": 83, "magnetic_order": "none"}, "notes_on_the_results": {"notes": ["The parameters are for atoms at rest. Velocities are for the γ ray of 77.3 keV. The splitting has the sign of eQVzz, for the ground level's tabulated quadrupole moment Q of +547 mb (Stone, IAEA, INDC(NDS)-0833, 2021).", "At Au the isomer shift comes out as +8.18 mm/s.", "By Löwdin's projections in the DFT code, Au's d orbitals hold 9.96 electrons, and dxy + dx²−y² − (dxz + dyz)/2 − dz² is 0.00, with z along the axis of Vzz. These counts move charge from anions to cations, so they compare only between sites with like neighbours, and to about 0.03 electron. A positive imbalance makes Vzz more positive, but uneven p orbitals, which aren't counted, often outweigh it.", "The isomer shift is against a source in Pt, from the density at the nucleus by a straight line that is fitted to the measured shifts of 12 sites. It misses those by nearly a fifth of their range, so the shift isn't given as a value."]}, "run_times": {"this_property": ["r²SCAN+rVV10 single point with electric field gradients (13 atoms, 120 k-points): 47 s on 4 vCPUs (Intel Xeon).", "r²SCAN+rVV10 single point (13 atoms, 120 k-points): 15 s on 16 vCPUs (Intel Xeon).", "Together these used 7.1 vCPU-minutes."]}}